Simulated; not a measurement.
{"formula": "ScFeRh2", "space_group": "Fm-3m", "property": "magnetocrystalline anisotropy and orbital moments", "method": {"name": "r²SCAN with spin–orbit coupling, by second variation with a local stand-in for r²SCAN's exchange–correlation kernel in the spins' response", "program": "dft", "known_error": "We haven't tested its orbital moments against measurements."}, "notes": ["Orbital moments are means over a site's atoms, within atomic spheres, in second variation, and positive where parallel to the atom's spin.", "The finest k-mesh has 729 points, with 46 empty bands and a smearing of 0.1 eV.", "The remaining notes are on the crystal's structure and ground state.", "r²SCAN puts the magnetic metals Cr, Fe and Co too low in energy beside many of their compounds, so one that has been made can seem unstable, most of all where that element is among its competing phases.", "r²SCAN can give a metal moments that are too large, or that the real one lacks, and can choose the wrong order."], "structure": {"cell": {"a": 6.194}, "sites": [["Sc", "4a", 0, 0, 0], ["Fe", "4b", 0.5, 0.5, 0.5], ["Rh", "8c", 0.25, 0.25, 0.25]], "relaxed_in": "r²SCAN", "starting_structure": "a calculated one from the Alexandria database"}, "values": {"anisotropy_constant_MJ_per_m3": null, "spin_magnetisation_T": 0.88, "orbital_moments_μB": {"spins along a": {"Fe": 0.063, "Rh": 0.039}}}, "ground_state": {"method": "r²SCAN", "program": "dft", "energy_above_hull_meV_per_atom": 41, "magnetic_order": "ferromagnetic"}, "notes_on_the_results": {"notes": ["Spin–orbit coupling is added to the collinear state by second variation. In r²SCAN the spin moments within atomic spheres are Sc −0.06, Fe 3.52, Rh 0.63 μB.", "The crystal and its order are cubic, so to second order in the coupling no direction is favoured. The fourth-order constant that is left isn't calculated. In a metal it is usually some hundredths of a MJ/m³, but can be much more where an atom has a large orbital moment."]}, "run_times": {"this_property": ["r²SCAN single point with force-theorem magnetic anisotropy (4 atoms, 9×9×9 k-mesh, spin-polarised): 21 s on 4 vCPUs (AMD EPYC)."]}}